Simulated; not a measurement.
{"formula": "FrCrBr3", "space_group": "C2/m", "property": "magnetic ground state among collinear orders", "method": {"name": "r²SCAN+U+rVV10 (U = 1 eV on Cr)", "program": "dft", "known_error": "On oxides and halides with a U in our tests, it told rightly whether a magnet has a net moment or is an antiferromagnet in 158 of 184, missed measured ordered moments by 0.3 μB on average, and gave an order to 10 of 11 that really have none."}, "notes": ["The moments are spins alone, and a site's is that within a sphere whose radius is about 0.4 of its atom's shortest bond.", "A label such as Cr1 counts that element's sites, in the structure's order.", "The values with spin–orbit coupling rest on a further run, with no atom moved and the spins started along c. All the others leave it out.", "Nearly all the compounds of Fr from which the hull is built are copies of like elements' compounds, so a missing competing phase is likelier than usual.", "In our tests on five chlorides and bromides, the gap in r²SCAN with a U was up to 1.5 eV too narrow."], "caution": "Some of these results are doubtful; see the notes after them.", "structure": {"cell": {"a": 13.226, "b": 7.576, "c": 6.45, "beta": 92.34}, "sites": [["Fr", "4i", 0.3324, 0, 0.2473], ["Cr", "2a", 0, 0, 0], ["Cr", "2c", 0, 0, 0.5], ["Br", "4i", 0.1647, 0, 0.7183], ["Br", "8j", 0.0793, 0.2404, 0.236]], "relaxed_in": "r²SCAN+U+rVV10 (U = 1 eV on Cr)", "starting_structure": "a guess, made by putting other elements into another crystal's structure, with its cell estimated from like compounds, by learned potentials and a fit to DFT's volumes"}, "values": {"magnetic_order": "ferrimagnetic", "kind_of_order_is_decided_in_this_method": true, "net_moment_μB_per_formula_unit": 0.0, "site_moments_μB": {"Cr1": 3.56, "Cr2": -3.54, "Br1": 0.04}, "with_spin_orbit": {"sizes_of_spin_moments_μB": {"Cr": 3.55}}, "without_it_on_the_same_k_points": {"sizes_of_spin_moments_μB": {"Cr": 3.55}}, "list_of_orders": [{"order": "spins opposed in all of the Cr1–Cr2 pairs at 3.25 Å, all of the Cr1–Cr1 pairs at 7.57 Å and half at 7.61 Å", "energy_meV_per_magnetic_atom": -26}, {"order": "the ground state's order (spins opposed in all of the Cr1–Cr2 pairs at 3.25 Å, none of the Cr1–Cr1 pairs at 7.57 Å and none at 7.61 Å)", "energy_meV_per_magnetic_atom": -26}, {"order": "spins opposed in all of the Cr1–Cr2 pairs at 3.25 Å, none of the Cr1–Cr1 pairs at 7.57 Å and all at 7.61 Å", "energy_meV_per_magnetic_atom": -26}, {"order": "parallel spins", "energy_meV_per_magnetic_atom": 0}]}, "ground_state": {"method": "r²SCAN+U+rVV10", "program": "dft", "energy_above_hull_meV_per_atom": 0}, "notes_on_the_results": {"notes": ["By their coarse meshes of k-points, the list's energies can be several meV off.", "Its opposed Cr moments are equal, as in an antiferromagnet, and it counts as ferrimagnetic only because no symmetry relates their sites. Spins are opposed in all of the Cr1–Cr2 pairs at 3.22 Å.", "No state is clearly lower than this one, of those found from ten collinear starts. The list's distances and energies, per Cr, are from rougher runs with fewer k-points, on the structure relaxed from parallel spins. With the two compared states relaxed and with the full k-points, this state lies 28 meV per Cr below parallel spins. The list leaves out further states, from −14.0 up.", "The electrons with a U may settle in several states, and this is the lowest that a search found in this cell."]}}